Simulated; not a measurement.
{"formula": "La2NiMnO6", "space_group": "R-3", "property": "magnetic ordering temperature, exchange couplings and magnons", "method": {"name": "r²SCAN+U (U = 2.4 eV on Ni and 1.7 eV on Mn) fit to collinear orders' energies, with a classical Monte Carlo", "program": "The DFT code and UppASD 6.0.2", "known_error": "On oxides and fluorides with a U it was mostly too low, and came within a quarter of the measured ordering temperature for 7 of 9 in our first test but only 1 of 11 in a second, where it gave 0.1 to 2 times the measured one, and it was far too high for a ferromagnetic iodide."}, "notes": ["The couplings are from the energies of collinear orders, with the relaxed crystal held. 15 runs were made, in cells of up to 20 atoms. The k-meshes have 36 to 80 points.", "The magnons are from linear spin-wave theory without anisotropy.", "The Curie–Weiss temperature is much rougher than an ordering temperature, and can have the wrong sign where couplings compete.", "A coupling's neighbours are the number of such pairs that an atom of its first site has, on average.", "With a U the couplings and magnons may still be too strong. Classical spins order too low, which can hide that in the temperature.", "The remaining notes are on the crystal's structure and ground state.", "In our tests on oxides, the gap in r²SCAN with a U missed measured ones by 0.5 eV on average, and was about as often too wide as too narrow.", "r²SCAN+U can choose the wrong magnetic order, or give one to a crystal that really has none."], "values": {"curie_temperature_K": 258, "mean_field_temperature_K": 381, "curie_weiss_temperature_K": 355, "model_keeps_the_order": true, "magnon_bandwidth_meV": 179, "spin_wave_stiffness_meV_Å2": 152, "exchange_stiffness_pJ_per_m": 2.6, "mean_spins_with_what_they_induce_μB": {"Ni": 2.0, "Mn": 3.0}, "chief_couplings": [{"pair": "Ni–Mn", "distance_Å": 3.88, "neighbours": 6, "J_meV": 17.9}, {"pair": "Mn–Mn", "distance_Å": 5.44, "neighbours": 6, "J_meV": -0.9}, {"pair": "Ni–Ni", "distance_Å": 7.75, "neighbours": 6, "J_meV": -2.2}]}, "measured": ["Measured on La2NiMnO6 (double perovskite): Curie temperature 275 K.", "Measured on La2MnNiO6 (B-site ordered perovskite): Curie temperature 280 K.", "Measured on La2NiMnO6 (double perovskite): Curie-Weiss temperature 274 K (ceramic, Curie-Weiss fit).", "Measured on LaMn0.5Ni0.5O3 (alloy, orthorhombic, Pnma): Curie-Weiss temperature 300 K."], "structure": {"cell": {"a": 5.521, "c": 13.228}, "sites": [["La", "6c", 0, 0, 0.2501], ["Ni", "3a", 0, 0, 0], ["Mn", "3b", 0, 0, 0.5], ["O", "18f", 0.0127, 0.4462, 0.2483]], "relaxed_in": "r²SCAN+U (U = 2.4 eV on Ni and 1.7 eV on Mn)", "starting_structure": "a calculated one from the Open Quantum Materials Database"}, "ground_state": {"method": "r²SCAN+U", "program": "dft", "energy_above_hull_meV_per_atom": 0, "magnetic_order": "ferromagnetic"}, "notes_on_the_results": {"notes": ["They are fitted to E = −Σ J e·e over pairs of unit vectors, so a positive J favours parallel spins. There are 7 couplings, out to 7.8 Å, which take in those of longer bonds. Of the couplings, 4 are too small to tell from none, and taken as none. The fit has no separate term for one bond within that reach. The fit misses the energies by 0.65 meV per spin, where those energies span 110 meV per spin.", "All of one atom's couplings add up to: Ni +94.5, Mn +103 meV.", "In the model this order is stable against every small turn, so no spiral, canting or other order lies lower.", "With the same couplings, quantum spins that all had one S would have mean-field and Curie–Weiss temperatures (S + 1)/S times as large as these classical ones. But the model's moments differ in size, and if the real spins do too, no such factor holds."]}, "run_times": {"this_property": ["r²SCAN+U single point, 9 runs (20 atoms, spin-polarised): from 11 s (36 k-points) to 29 s (40 k-points) on 16 vCPUs, summing to 3.2 min.", "r²SCAN+U single point, 6 runs (spin-polarised): from 16 s to 75 s (both of those: 20 atoms, 49 k-points) on 4 vCPUs, summing to 4.2 min.", "UppASD, classical Heisenberg Monte Carlo temperature scan with the model's ground state and spin waves (2 spins and 12 couplings per cell, supercells of some thousands of spins): 14 s on 16 vCPUs (Intel Xeon).", "Together these used 72 vCPU-minutes."]}}